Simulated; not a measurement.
{"formula": "EuMn(CO3)2", "space_group": "R-3", "property": "electric field gradients and quadrupole couplings", "method": {"name": "r²SCAN+U (U = 1.7 eV on Mn)", "program": "dft", "known_error": "In our tests on 74 crystals, none a known magnet or with a U, 83 quadrupole couplings lay typically 10% from the measured ones, but small ones can be far off, and in four salts with nearly degenerate d orbitals Fe's Mössbauer splittings were mostly 1.6 to 3 times too large."}, "notes": ["The gradients are for atoms at rest. Vzz is the tensor's principal value of largest size. A coupling is the size of eQVzz/h, for the isotope's tabulated quadrupole moment Q (Stone, IAEA, INDC(NDS)-0833, 2021).", "Spin–orbit coupling is left out, which can move the gradients at and beside Eu. In our tests it moved some heavy elements' by next to nothing, and Bi's in Bi₂Se₃ by over half.", "We haven't compared a gradient at Eu with measurement, so the known error doesn't cover it.", "The gradients are those of the magnetic state, whose order, uneven filling of the orbitals or slight distortion can give a site a gradient or an asymmetry that the structure's symmetry forbids. Where it makes a site's atoms differ, the largest is given. An NQR line leaves out the hyperfine field of that order, which would split it.", "The remaining notes are on the crystal's structure and ground state.", "r²SCAN can make the volume of a compound of divalent Eu 5% too small.", "r²SCAN puts europium's filled 4f states too high, so the real gap may be much wider than r²SCAN's.", "r²SCAN+U can choose the wrong magnetic order, or give one to a crystal that really has none."], "caution": "Some of these results are doubtful; see the notes after them.", "structure": {"cell": {"a": 4.988, "c": 16.859}, "sites": [["Eu", "3a", 0, 0, 0], ["Mn", "3b", 0, 0, 0.5], ["C", "6c", 0, 0, 0.2424], ["O", "18f", 0.044, 0.2772, 0.2437]], "relaxed_in": "r²SCAN+U (U = 1.7 eV on Mn)", "starting_structure": "a calculated one from the Open Quantum Materials Database"}, "values": {"sites": {"Eu": {"Vzz_1e21_V_per_m2": -6.68, "asymmetry": 0.0, "isotope": "151Eu", "quadrupole_coupling_size_MHz": 146, "highest_NQR_line_MHz": 43.8}, "Mn": {"Vzz_1e21_V_per_m2": -0.54, "asymmetry": 0.0, "Vzz_axis": "along c", "isotope": "55Mn", "quadrupole_coupling_size_MHz": 4.28, "highest_NQR_line_MHz": 1.29}, "C": {"Vzz_1e21_V_per_m2": 2.85, "asymmetry": 0.0}, "O": {"Vzz_1e21_V_per_m2": 12.2, "asymmetry": 0.95, "isotope": "17O", "quadrupole_coupling_size_MHz": 7.58, "highest_NQR_line_MHz": 2.02}}}, "ground_state": {"method": "r²SCAN+U", "program": "dft", "energy_above_hull_meV_per_atom": 22, "magnetic_order": "ferrimagnetic", "kind_of_order_is_decided_in_this_method": false}, "notes_on_the_results": {"notes": ["By Löwdin's projections, Mn's d orbitals hold 5.20 electrons, and dxy + dx²−y² − (dxz + dyz)/2 − dz² is 0.00, with z along the axis of Vzz. These counts move charge from anions to cations, so they compare only between sites with like neighbours, and to about 0.03 electron. A positive imbalance makes Vzz more positive, but uneven p orbitals, which aren't counted, often outweigh it.", "Where the asymmetry is near 1, Vzz's sign and axis say little.", "The remaining notes are on the crystal's structure and ground state.", "The magnetic order is undecided, since the lowest states are too close to rank with confidence."]}, "run_times": {"this_property": ["r²SCAN+U single point with electric field gradients (10 atoms, 400 k-points, spin-polarised): 21 s on 16 vCPUs (Intel Xeon).", "r²SCAN+U single point (10 atoms, 400 k-points, spin-polarised): 32 s on 16 vCPUs (Intel Xeon).", "Together these used 14 vCPU-minutes."]}}